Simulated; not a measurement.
{"formula": "SrAg2SnF8", "space_group": "P2/m", "property": "refractive index and optical absorption", "method": {"name": "r²SCAN by independent particles, moved to HSE06's gap, without excitons, local fields, phonons or spin–orbit coupling", "program": "dft", "known_error": "In our tests on 54 crystals with direct gaps over 1.2 eV, it missed the refractive index measured below the gap by 3% on average, while Abbe numbers were about a quarter too high, and absorption near the edge was often only half the measured."}, "notes": ["The onsets share the error of HSE06's gap. In our tests on 80 compounds of Cu or Ag, HSE06 missed the measured gap by 0.35 eV on average, and was usually too narrow.", "The remaining notes are on the crystal's structure and ground state.", "r²SCAN puts Cu's and Ag's filled d levels too high, so such a compound's gap is typically 1 to 2 eV too narrow, and can close."], "structure": {"cell": {"a": 4.256, "b": 7.567, "c": 5.656, "beta": 96.45}, "sites": [["Ag", "2i", 0, 0.2464, 0], ["Sr", "1g", 0.5, 0, 0.5], ["Sn", "1h", 0.5, 0.5, 0.5], ["F", "2m", -0.0111, 0, 0.2589], ["F", "2n", 0.0966, 0.5, 0.2908], ["F", "4o", 0.4068, 0.2976, 0.7081]], "relaxed_in": "r²SCAN", "starting_structure": "a calculated one from the Alexandria database"}, "values": {"refractive_index_at_long_wavelengths": 1.56, "electronic_permittivity": 2.42, "refractive_index_at_589_nm": 1.57, "refractive_index_at_589_nm_by_polarisation": {"at 38° from a": 1.56, "along b": 1.57, "at 44° from c": 1.58}, "birefringence_at_long_wavelengths": 0.016, "birefringence_at_589_nm": 0.015, "abbe_number": 51, "onset_of_direct_absorption_at_1_per_μm_eV": 4.11, "onset_above_band_gap_eV": 0.83, "onset_of_direct_absorption_at_10_per_μm_eV": 7.15, "direct_absorption_at_589_nm_per_μm": 0, "efficiency_of_an_ideal_solar_cell_0.5_μm_thick_by_direct_absorption_percent": 0.4}, "ground_state": {"method": "r²SCAN", "program": "dft", "energy_above_hull_meV_per_atom": 55, "magnetic_order": "none"}, "notes_on_the_results": {"notes": ["Every transition is moved up by 1.47 eV, which makes the least direct gap 3.28 eV, as in HSE06. That is also its band gap.", "The transition across r²SCAN's least direct gap, at Γ, is forbidden or nearly so: its Kane energy 2|p|²/m is under 0.01 eV. No transition at that point up to 3.0 eV higher has a mean Kane energy of 1 eV.", "Direct absorption that is under 1 per μm, but can still matter in a thick piece, begins at the least direct gap of 3.28 eV.", "Some polarisation reaches 1 per μm at 3.97 eV, and at 4.39 eV all of them do, a spread of 0.42 eV. The first polarisation lies nearly perpendicular to the ab plane and the last at 28° from a, 57° apart. In between, the strongest absorption falls back to 1.7 per μm, at 4.29 eV."]}, "run_times": {"this_property": ["HSE06 single point with band energies (12 atoms, 48 k-points, bands at 4 k-points): 20 s on 16 vCPUs (AMD EPYC).", "r²SCAN single point with independent-particle optics (12 atoms, 108 k-points, 103 bands, k·p interpolation between the k-points): 49 s on 4 vCPUs (AMD EPYC).", "r²SCAN single point with independent-particle optics (12 atoms, 108 k-points, 1 k-point for the optics, 23 empty bands): 16 s on 4 vCPUs (AMD EPYC).", "Together these used 9.7 vCPU-minutes."]}}